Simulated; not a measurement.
{"formula": "Sr3SnGe3", "space_group": "Cmcm", "property": "optical response and colour of a metal", "method": {"name": "r²SCAN", "program": "dft", "known_error": "In our tests on 21 metals, its reflectance near 633 nm missed the measured one by 4 percentage points in the median, but by 19 to 28 in copper, TiN and AuAl₂, and in an earlier test by 38 in VN."}, "notes": ["The spectrum is that of independent particles, without local fields or spin–orbit coupling. The free electrons' damping isn't calculated, but taken as 0.1 eV. The transitions between bands are smeared by 0.1 eV, and their lifetimes, which would smooth peaks and dips, are left out.", "A reflectance is a flat surface's at normal incidence, and the colour is that of its mirror reflection in daylight. They and ε are means over polarisations. The film is free-standing and has that mean ε, and the sunlight is AM1.5G. The sphere is far smaller than the wavelength, and a value for a range is a mean over photon energy.", "The lowest plasmon is taken as the first energy at which ε₁ rises through zero with an ε₂ under 2, or under 5 if that zero is sharp. The strongest peak of energy loss can lie far higher. Over 8 eV ε₁ often grazes zero, so the plasmon can be many eV wide, and another zero could have counted. Its energy hasn't been tested against measurement."], "values": {"unscreened_plasma_energy_of_free_electrons_eV": 2.13, "least_unscreened_plasma_energy_over_polarisations_eV": 1.65, "polarisation_of_plasmon_and_onset": "along a", "lowest_plasmon_eV": 12.38, "interband_onset_eV": null, "reflectance_percent": {"450 nm": 50, "550 nm": 48, "633 nm": 46, "650 nm": 46}, "permittivity_at_633_nm": {"ε1": 7.7, "ε2": 17}, "interband_ε2": {"0.5 eV": 34, "0.75 eV": 17, "1 eV": 19, "1.25 eV": 15, "1.5 eV": 17, "2 eV": 17, "3 eV": 14, "5 eV": 6.3}, "colour_CIELAB": {"L*": 75, "a*": -1, "b*": -1, "C*": 2}, "sunlight_absorbed_by_an_opaque_piece_percent": 52, "daylight_through_a_10_nm_film_percent": 25, "width_of_hyperbolic_range_eV": 0.0, "absorption_of_a_small_sphere_in_water_um2_per_um3": {"400 to 700 nm": 13, "700 to 1350 nm": 5.4}, "mean_interband_ε2_from_800_to_2500_nm": 18}, "structure": {"cell": {"a": 4.687, "b": 11.395, "c": 14.68}, "sites": [["Sr", "4c", 0, 0.0033, 0.25], ["Sr", "8f", 0, 0.2938, 0.099], ["Sn", "4a", 0, 0, 0], ["Ge", "4c", 0, 0.7141, 0.25], ["Ge", "8f", 0, 0.415, 0.6072]], "relaxed_in": "r²SCAN", "starting_structure": "a calculated one from the Alexandria database"}, "ground_state": {"method": "r²SCAN", "program": "dft", "energy_above_hull_meV_per_atom": 45, "magnetic_order": "none"}, "notes_on_the_results": {"notes": ["The free electrons' plasma energy is 2.13 eV (2.5 along a, 1.6 along b and 2.2 along c). The plasmon is given for light polarised along a, where the crystal conducts best. That polarisation's ε₁ first rises through zero at 0.91 eV, but with an ε₂ of 18 that is too damped to count as a plasmon. The lowest zero that is sharp, or has little loss, is the plasmon at 12.38 eV.", "For light polarised along a, the ε₂ of the transitions between bands is already over 1 at 0.3 eV, the lowest energy that is looked at, so no onset is given. A clear window, in which it stays under 1 just above the plasmon, is looked for only where the plasmon lies under 5 eV.", "At 633 nm, by axis, ε is 9.9 + 15i along a, 12 + 9.7i along b and 1.0 + 27i along c. Depending on the polarisation, it reflects 43% along a, 38% along b and 58% along c, a contrast of 20 points.", "The absorption of a small sphere of it in water has no strong, clear peak between 0.5 and 5 eV, but rises to 86 μm² per μm³ by 5 eV. The sphere's plasmon needs ε₁ near −3.5 and a small ε₂.", "From 2.36 eV to 3.61 eV, ε₁ is negative for one polarisation and positive for another, and that is the widest of several such stretches. But to count as hyperbolic it has to be larger in size than ε₂ in both, and no such range is 0.05 eV wide. Within that stretch it comes nearest at 2.82 eV, where ε is 1.7 + 16i along a, 2.9 + 16i along b and −3.6 + 18i along c."]}, "run_times": {"this_property": ["r²SCAN single point with independent-particle optics (14 atoms, 160 k-points, 40-point k-mesh for the optics, 225 bands, k·p interpolation between the k-points): 2.5 min on 4 vCPUs (AMD EPYC)."]}}